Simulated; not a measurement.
{"formula": "C9H15NO7", "space_group": "Cc", "property": "spin–orbit splittings at the band edges", "method": {"name": "r²SCAN with spin–orbit coupling", "program": "dft", "known_error": "In our tests on 11 semiconductors with no atom heavier than tellurium, r²SCAN's split-off energies were typically 5% under the measured ones (in Carrier and Wei, arXiv:cond-mat/0403409), while its gaps are usually too narrow, and its spin splittings have had only one test against measurement (Sakano et al., arXiv:1205.3005)."}, "notes": ["The bands, and so the gap, were made self-consistent with spin–orbit coupling, with no atom moved.", "Coordinates of k are in the reciprocal axes of the conventional cell.", "The remaining notes are on the crystal's structure and ground state.", "The gap in r²SCAN+rVV10 is typically 20 to 30% too narrow, by our tests."], "structure": {"cell": {"a": 4.939, "b": 18.058, "c": 11.723, "beta": 93.11}, "sites": [["C", "4a", 0, 0.0685, 0], ["C", "4a", 0.0083, 0.1987, 0.6079], ["C", "4a", 0.0767, 0.1236, 0.0924], ["C", "4a", 0.2289, 0.0835, 0.1918], ["C", "4a", 0.2505, 0.1861, 0.0505], ["C", "4a", 0.2977, 0.1363, 0.2906], ["C", "4a", 0.3131, 0.2426, 0.1449], ["C", "4a", 0.4469, 0.2064, 0.2528], ["C", "4a", 0.4818, 0.0996, 0.3822], ["H", "4a", 0.0761, 0.4707, 0.2646], ["H", "4a", 0.1089, 0.0374, 0.2222], ["H", "4a", 0.1105, 0.1532, 0.3296], ["H", "4a", 0.1557, 0.3087, 0.7358], ["H", "4a", 0.1267, 0.27, 0.1688], ["H", "4a", 0.1512, 0.2135, 0.9765], ["H", "4a", 0.2343, 0.4, 0.1966], ["H", "4a", 0.2528, 0.4898, 0.9594], ["H", "4a", 0.3061, 0.1774, 0.5087], ["H", "4a", 0.3576, 0.1122, 0.8611], ["H", "4a", 0.4169, 0.0616, 0.1596], ["H", "4a", 0.3856, 0.3546, 0.6218], ["H", "4a", 0.4412, 0.1632, 0.0232], ["H", "4a", 0.3919, 0.088, 0.6745], ["H", "4a", 0.4569, 0.2469, 0.322], ["O", "4a", 0.0194, 0.3675, 0.3238], ["O", "4a", 0.0244, 0.1366, 0.6524], ["O", "4a", 0.1069, 0.0646, 0.9078], ["O", "4a", 0.1342, 0.4525, 0.8532], ["O", "4a", 0.1691, 0.2208, 0.5308], ["O", "4a", 0.3076, 0.4768, 0.5283], ["O", "4a", 0.4896, 0.1241, 0.4833], ["N", "4a", 0.0549, 0.417, 0.2328]], "relaxed_in": "r²SCAN+rVV10", "starting_structure": "a measured one from the Crystallography Open Database"}, "values": {"r²SCAN_gap_without_the_coupling_eV": 5.22, "r²SCAN_gap_with_the_coupling_eV": 5.22, "valence_top_at": "near k = (0.46, 0.96, −0.25)", "conduction_bottom_at": "zone-boundary point k = (0, 1, 0)", "valence_spin_splitting_meV": 2, "conduction_spin_splitting_meV": 0, "conduction_spin_splitting_coefficient_α_eV_Å": "under 0.05"}, "ground_state": {"method": "r²SCAN+rVV10", "program": "dft", "energy_above_hull_meV_per_atom": 170, "magnetic_order": "none"}, "notes_on_the_results": {"notes": ["Without the coupling, neither edge is a threefold level that lies clear of the other bands, so no split-off energy is given.", "Spins at the valence edge: the band's two branches lie 2.4 meV apart. The edge is a valley away from the k-points at which time reversal makes them meet, so it has no linear coefficient.", "Spins at the conduction edge: the band's two branches lie within 1 meV of each other. Near the zone-boundary point k = (0, 1, 0) they have no splitting that is linear in k, or one with a coefficient under 0.05 eV Å."]}, "run_times": {"this_property": ["r²SCAN single point, 2 runs (64 atoms): 11 s (20 k-points) and 41 s (80 k-points) on 16 vCPUs (Intel Xeon).", "r²SCAN single point with band energies, 2 runs (64 atoms, 20 k-points): 37 s (bands at 25 k-points) and 46 s (bands at 60 k-points) on 16 vCPUs (Intel Xeon).", "r²SCAN+SOC single point with band energies (64 atoms, 20 k-points, with a search for the band edges over many further k-points): 2.4 min on 16 vCPUs (Intel Xeon).", "Together these used 75 vCPU-minutes."]}}